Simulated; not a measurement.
{"formula": "Fe3Al", "space_group": "Fm-3m", "property": "relaxed structure and ground state", "method": {"name": "r²SCANh", "program": "dft", "in_general": "The crystal is relaxed with density functional theory in a plane-wave PAW code, using r²SCANh, a hybrid of r²SCAN with a tenth of exact exchange, with spin. DFT starts from a learned potential's guess (PET-MAD or PET-OMat) where that lies near the starting structure, and from the starting structure too where the guess goes far. A few collinear magnetic orders are tried wherever a moment survives, and the relaxation keeps the starting symmetry unless such an order lowers it. All this is at 0 K, for perfectly ordered crystals, without zero-point energy, spin–orbit coupling, a Hubbard U or long-range dispersion forces. Here r²SCAN relaxes each crystal first and searches its magnetic orders. r²SCANh then relaxes it again on a coarser k-mesh, and its energy is corrected to the usual mesh by the change that r²SCAN shows between the two. That leaves an error of about 2 meV per atom in an insulator, and up to 20 in a metal. Where both functionals give a crystal no moments and a gap of over 0.15 eV, and r²SCAN shows that the coarser mesh displaces its structure, that is corrected in the same way.", "caveats": ["In a magnetic alloy or element, r²SCANh has several states of the d orbitals, and one of lower symmetry may lie below this one. In our tests in HSE06 one did in four of eight such metals, by 0.04 to 0.21 eV per atom. Opposed spins can themselves lower the symmetry and reach such a state, so the difference between the two orders may be off by as much."]}, "notes": ["In a magnetic alloy or element, r²SCANh has several states of the d orbitals, and one of lower symmetry may lie below this one. In our tests in HSE06 one did in four of eight such metals, by 0.04 to 0.21 eV per atom. Opposed spins can themselves lower the symmetry and reach such a state, so the difference between the two orders may be off by as much.", "r²SCANh began from r²SCAN's result, and ran on a coarser k-mesh. Its energy is corrected to the usual mesh by the change that r²SCAN shows between the two, which in a metal leaves it uncertain by 5 to 20 meV per atom."], "values": {"volume_Å3_per_atom": 12.4, "density_g_per_cm3": 6.51, "formation_energy_eV_per_atom": -0.113, "band_gap_eV": 0.0, "magnetic_order": "ferromagnetic", "net_spin_moment_μB_per_formula_unit": 8.13, "largest_atomic_spin_moment_μB": 2.97}, "structure": {"cell": {"a": 5.832}, "sites": [["Fe", "4a", 0, 0, 0], ["Fe", "8c", 0.25, 0.25, 0.25], ["Al", "4b", 0.5, 0.5, 0.5]], "relaxed_in": "r²SCANh", "starting_structure": "a calculated one from the Materials Project", "before_relaxation": {"space_group": "Fm-3m", "cell": {"a": 5.774}, "sites": [["Fe", "4a", 0, 0, 0], ["Fe", "8c", 0.25, 0.25, 0.25], ["Al", "4b", 0.5, 0.5, 0.5]]}}, "notes_on_the_results": {"notes": ["Relaxed Fe₃Al: space group Fm-3m, 4 atoms in the primitive cell, 12.40 Å³ per atom, 6.51 g/cm³", "Neighbours: Fe1 has 8 Fe at 2.53 Å and 6 Al at 2.92 Å. Fe2 has 4 Al at 2.53 Å and 10 Fe (4 at 2.53 and 6 at 2.92 Å). Al has 14 Fe (8 at 2.53 and 6 at 2.92 Å).", "Formation energy: −0.113 eV per atom, from ferromagnetic bcc Fe (space group Im-3m) and fcc Al (space group Fm-3m).", "Magnetism: ferromagnetic, with a net moment of 8.13 μB per formula unit (μ₀M = 1.911 T). The moments within atomic spheres, whose radii are about 0.4 of each atom's shortest bond and so grow with it, are Fe1 2.82, Fe2 2.97, Al −0.13 μB. r²SCAN searched the magnetic orders from nine collinear starts, and its best with opposed spins was then relaxed in r²SCANh too. In r²SCANh that lies 138 meV per Fe above parallel spins, give or take 27 on these k-meshes. In r²SCAN itself, the best order with opposed spins lies 121 meV per Fe above parallel spins.", "r²SCAN had relaxed the crystal to 12.10 Å³ per atom.", "Band gap (r²SCANh): none, so it is a metal."]}, "run_times": {"this_calculation": ["r²SCAN single point, 15 runs: from 3 s (4 atoms, 6×6×6 k-mesh, spin-polarised) to 13 s (8 atoms, 864 k-points, spin-polarised) on 4 vCPUs, summing to 92 s.", "r²SCAN single point, 2 runs (16 atoms, spin-polarised): 6 s (216 k-points, light settings) and 26 s (480 k-points) on 16 vCPUs.", "r²SCAN relaxation, 3 runs (spin-polarised): from 6 s (4 atoms, 9×9×9 k-mesh, 6 steps) to 48 s (8 atoms, 500 k-points, 7 steps) on 4 vCPUs, summing to 67 s.", "r²SCAN relaxation, 3 runs (spin-polarised): from 10 s (8 atoms, 392 k-points, 7 steps) to 67 s (16 atoms, 210 k-points, 11 steps) on 16 vCPUs, summing to 1.7 min.", "r²SCANh single point, 4 runs (spin-polarised): from 40 s (4 atoms, 8×8×8 k-mesh) to 4.3 min (8 atoms, 256 k-points) on 16 vCPUs, summing to 10 min.", "r²SCANh relaxation, 2 runs (spin-polarised): 3.2 min (4 atoms, 8×8×8 k-mesh, 5 steps) and 15 min (8 atoms, 256 k-points, 7 steps) on 16 vCPUs.", "Together these used 8.3 vCPU-hours."]}}